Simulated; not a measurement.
{"material": "amorphous Pb₂₉Zn₁₇La₁₀Te₄₄ oxide", "nominal_atomic_percent": {"La": 4.02, "O": 59.84, "Pb": 11.65, "Te": 17.67, "Zn": 6.83}, "how_its_cells_were_made": "The learned potential PET-MAD-S 1.6 cooled 6 melts of about 102 atoms (starting temperature 3600 to 4200 K) at 79 to 92 K/ps, with its pressure corrected to DFT's, to 45% of their starting temperature, and then to 300 K in a few ps. VASP, in r²SCAN+rVV10 without spin, then relaxed each glass's atoms and volume at 0 K. Springs kept the hot anions from pairing. So fast a quench leaves more disorder than a real glass has, and the composition may really crystallise or unmix.", "cell": "Number 4 of 6. One cell's values scatter about the glass's.", "atoms_in_the_cell": {"La": 4, "O": 60, "Pb": 11, "Te": 18, "Zn": 7}, "structure": {"method": "A learned potential's quench, last relaxed in r²SCAN+rVV10 by our DFT code.", "cubic_cell_side_angstrom": 11.845, "positions_angstrom": {"La": [[11.07, 2.33, 10.16], [11.51, 6.35, 8.29], [6.0, 10.81, 11.8], [10.53, 2.58, 2.57]], "O": [[0.39, 1.36, 4.49], [4.85, 10.74, 1.76], [3.57, 6.19, 9.99], [1.47, 11.83, 2.2], [9.89, 4.97, 2.39], [7.06, 8.56, 0.21], [6.59, 6.49, 6.42], [6.03, 4.24, 0.71], [10.58, 4.66, 9.86], [11.66, 2.02, 7.49], [6.73, 6.99, 9.62], [1.68, 10.28, 9.6], [9.09, 9.71, 2.26], [4.96, 4.87, 5.04], [4.77, 8.86, 10.74], [9.9, 0.29, 3.17], [7.69, 0.19, 1.48], [11.06, 4.59, 6.89], [3.15, 2.52, 3.0], [3.03, 6.95, 5.93], [5.96, 10.54, 8.32], [2.65, 1.66, 6.56], [11.81, 3.79, 0.26], [4.78, 3.5, 10.08], [7.1, 5.6, 3.69], [0.78, 3.9, 2.93], [11.74, 0.08, 10.85], [1.7, 1.24, 9.48], [4.11, 11.41, 10.11], [8.05, 3.1, 2.31], [3.73, 0.07, 4.6], [0.36, 6.47, 1.41], [0.8, 6.06, 10.62], [11.43, 8.45, 9.98], [0.66, 6.4, 4.66], [7.72, 3.56, 6.73], [8.89, 2.13, 9.33], [3.15, 10.98, 7.35], [3.19, 6.17, 3.31], [10.0, 1.48, 0.4], [8.48, 8.92, 7.22], [2.06, 9.13, 2.93], [10.02, 7.6, 3.91], [2.2, 5.23, 7.89], [11.23, 8.35, 6.93], [9.12, 6.19, 7.98], [1.87, 7.88, 8.39], [1.18, 9.77, 0.25], [0.18, 10.5, 4.34], [8.1, 11.45, 10.13], [5.15, 2.34, 5.69], [10.13, 2.89, 5.1], [7.56, 1.23, 4.29], [9.48, 10.39, 5.28], [8.25, 0.4, 7.27], [8.78, 4.02, 11.81], [0.14, 11.11, 6.84], [6.53, 1.67, 11.34], [2.88, 4.51, 0.86], [7.38, 8.41, 4.14]], "Pb": [[7.17, 10.36, 6.24], [2.58, 6.83, 1.31], [5.59, 4.08, 7.13], [9.0, 5.21, 5.83], [9.82, 11.11, 0.08], [4.24, 9.83, 3.54], [5.57, 3.0, 3.59], [2.47, 4.22, 10.07], [8.28, 4.59, 9.43], [10.37, 9.97, 8.34], [1.37, 9.11, 6.04]], "Te": [[5.84, 7.39, 11.22], [4.24, 0.74, 6.32], [1.79, 11.78, 10.86], [2.34, 5.55, 4.85], [1.36, 8.56, 10.54], [3.37, 6.69, 8.14], [4.19, 10.08, 8.76], [1.93, 3.11, 1.67], [5.83, 6.55, 4.68], [8.55, 7.99, 2.74], [7.49, 0.94, 8.95], [0.63, 10.17, 2.33], [5.08, 2.84, 11.77], [11.19, 5.55, 11.73], [0.01, 3.12, 5.98], [8.09, 11.51, 3.27], [10.89, 11.78, 5.26], [8.1, 4.83, 1.54]], "Zn": [[8.39, 1.97, 5.89], [9.77, 8.49, 5.65], [7.61, 7.41, 7.96], [8.15, 2.0, 0.53], [1.35, 0.63, 7.63], [2.16, 0.97, 3.84], [11.33, 6.18, 3.15]]}}, "density": {"method": "The volume that VASP's r²SCAN+rVV10 gave after the learned potential's quench.", "known_error": "It was 4% from the measured density (root mean square) in 45 oxide glasses and dense films.", "g_per_cm3": 6.54}, "thermal_conductivity": {"method": "Calculated by the harmonic theory of Allen and Feldman, in r²SCAN+rVV10 without spin, by our plane-wave PAW DFT code. That relaxed the cell's atoms again at its volume, to 0.003 eV/Å, and found its force constants by perturbation theory, at 500 eV and Γ. They were interpolated to 4×4×4 wavevectors, with the long-ranged forces of the Born charges. A mode's diffusivity sums its couplings to the others by the heat flux, and we gave that sum's delta function a Gaussian's standard deviation of 0.76 meV, which is four spacings of the lower half of the modes. The modes have Bose–Einstein statistics, and the structure is frozen at every temperature. Anharmonicity, the long free paths of sound waves, any electrons' heat and a film's interfaces are left out.", "known_error": "It usually reads low, and it failed its check on films. For about 55 bulk oxide glasses at room temperature, it gave a median 0.8 of the measured value, and 0.65 to 1.1 for eight in ten. About a quarter of those were measured as diffusivities, which we multiplied by our own heat capacities. For 19 oxide and nitride films the median was 0.8 too, but that range was 0.5 to 1.6, and it predicted the changes between one laboratory's films no better than assuming none. In–Zn and In–Ga–Zn oxides read 0.45 to 0.75, and no oxide of Hf or Zr could be checked. Other temperatures are nearly unchecked, and the cold values can be much lower still, as Si₃N₄'s was at 100 K.", "at_300_k_w_per_m_k": 0.441, "along_x_y_and_z_at_300_k_w_per_m_k": [0.414, 0.429, 0.48], "by_temperature_w_per_m_k": {"100 K": 0.271, "150 K": 0.34, "200 K": 0.386, "250 K": 0.418, "300 K": 0.441, "400 K": 0.469, "500 K": 0.484, "600 K": 0.494}}, "dielectric_response": {"method": "Perturbation theory in r²SCAN+rVV10 by our DFT code, on a shifted 2×2×2 mesh, with the ions' part from the harmonic modes at Γ. One soft mode can dominate that part in a cell.", "known_error": "These weren't themselves checked against measurements. In 356 oxide cells both constants were a median 2% above those of a method in VASP, whose static constant erred by about 25% against measured oxides. That one was 1.6 to 1.8 times too high for five of nine films with much La or Zr, and only 0.4 to 0.6 of the four highest measured constants, those of Nb₂O₅, SrTa₂O₆, LaLuO₃ and a bismuth borate.", "electronic_dielectric_constant": 4.57, "static_dielectric_constant": 20.0, "mean_born_charges_e": {"La": 4.3, "O": -2.26, "Pb": 3.02, "Te": 3.85, "Zn": 2.27}}, "run_times": ["r²SCAN+rVV10 relaxation, perturbation theory with a field and Allen–Feldman sums in our DFT code (100 atoms): 937 s on 16 vCPUs (AMD EPYC)."]}